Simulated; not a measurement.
{"formula": "Hg2PuF8", "space_group": "C2", "property": "magnetic ground state among collinear orders", "method": {"name": "r²SCAN", "program": "dft", "known_error": "On compounds of Ce, Yb and the actinides in our tests, it told rightly whether a magnet has a net moment or is an antiferromagnet in 29 of 41, and gave moments to 30 of 43 that have no magnetic order."}, "notes": ["The moments are spins alone, and a site's is that within a sphere whose radius is about 0.4 of its atom's shortest bond.", "The values with spin–orbit coupling rest on a further run, with no atom moved and the spins started along c. All the others leave it out. A small change in an actinide's spin doesn't show that the coupling matters little.", "A partly filled 5f shell has several states in r²SCAN, and a calculation can end in one that is up to 0.1 eV per atom above the lowest, with another gap and another ranking of the magnetic orders. An order of the 5f electrons can distort a crystal far more here than it really does: in our tests it strained a cubic one by 3.5%.", "The moments on plutonium are the spins alone, without the orbital moment, which opposes the spin and is usually as large or larger. The real moments on plutonium, and their order, may be quite different, or they may vanish.", "r²SCAN puts the filled 5f levels of plutonium too high and the empty ones too low, so the real gap may be much wider than r²SCAN's, as it was by 1.5 to 2 eV in our tests of three dioxides.", "With spin–orbit coupling a gap in r²SCAN is usually too narrow, so it needn't be nearer the real one than the gap without."], "caution": "Some of these results are doubtful; see the notes after them.", "values": {"magnetic_order": "ferromagnetic", "kind_of_order_is_decided_in_this_method": false, "net_moment_μB_per_formula_unit": 4.0, "magnetisation_T": 0.28, "site_moments_μB": {"Pu": 3.5}, "with_spin_orbit": {"sizes_of_spin_moments_μB": {"Pu": 3.36}, "net_spin_moment_μB_per_formula_unit": 3.85}, "without_it_on_the_same_k_points": {"sizes_of_spin_moments_μB": {"Pu": 3.5}, "net_spin_moment_μB_per_formula_unit": 4.0}, "list_of_orders_from_another_structure_or_filling": [{"order": "spins opposed in half of the Pu–Pu pairs at 5.37 Å and half at 6.92 Å", "energy_meV_per_magnetic_atom": -136}, {"order": "spins opposed in all of the Pu–Pu pairs at 5.37 Å and half at 6.92 Å", "energy_meV_per_magnetic_atom": -135}, {"order": "parallel spins", "energy_meV_per_magnetic_atom": 0}, {"order": "spins opposed in none of the Pu–Pu pairs at 5.37 Å and all at 6.92 Å", "energy_meV_per_magnetic_atom": 0.7}]}, "structure": {"cell": {"a": 7.483, "b": 11.514, "c": 5.278, "beta": 133.32}, "sites": [["Hg", "2a", 0, 0, 0], ["Hg", "2a", 0, 0.345, 0], ["Pu", "2a", 0, 0.6689, 0], ["F", "4c", 0.1439, 0.4999, 0.9246], ["F", "4c", 0.1883, 0.8303, 0.3515], ["F", "4c", 0.1906, 0.0978, 0.4873], ["F", "4c", 0.2472, 0.2142, 0.0662]], "relaxed_in": "r²SCAN", "starting_structure": "a calculated one, made by putting other elements into a structure from the Materials Project or the Crystallography Open Database and relaxing it with the learned potential PET-OMat"}, "ground_state": {"method": "r²SCAN", "program": "dft", "energy_above_hull_meV_per_atom": 34}, "notes_on_the_results": {"notes": ["By their coarse meshes of k-points, the list's energies can be several meV off.", "The crystal's relaxation began in space group I-4 with 11 atoms in the primitive cell, and didn't keep that symmetry.", "The magnetic order is undecided, since the lowest states are too close to rank with confidence. One of them has opposed spins and no net moment, and the values are for another.", "This is the lowest state found from four collinear starts. The list's distances and energies, per Pu, are from rougher runs with fewer k-points, on the structure to which parallel spins first relaxed. With the two compared states relaxed and with the full k-points, the best other state lies 0.2 meV per Pu higher. The gap depends on the order: in r²SCAN and on the same k-points, another state, with opposed spins and no net moment, has a gap that is 0.06 eV wider.", "Parallel spins gain 167 meV per Pu by a distortion that changes the crystal's symmetry, to which an opposed order led, and the comparison allows for that. Much of that gain may come from another filling of the f orbitals, and not from the atoms' moves.", "The list is from before parallel spins gained 167 meV per Pu, so its differences hold much of that gain, and aren't couplings of the spins."]}}